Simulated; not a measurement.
{"formula": "Na3Al(HPO4)(PO4)(OH)", "space_group": "C2/m", "property": "Seebeck coefficient against doping and temperature", "of": {"carriers": "holes"}, "method": {"name": "Boltzmann equation at a constant relaxation time, on r²SCAN's bands with spin–orbit coupling", "program": "The DFT code and BoltzTraP2 26.3.1", "known_error": "In our only tests with gaps over 1 eV in r²SCAN, on three oxides and TiCoSb, whose gaps reach 2.2 eV, it fell short of all 14 measured coefficients, typically by a third."}, "notes": ["BoltzTraP2 interpolated the bands from 93 k-points that symmetry leaves distinct, and misses further points near the edges by about 1 meV.", "Each mass is that of one parabolic band with as many holes and the same conductivity or Seebeck coefficient.", "The values without an axis are for grains of all orientations side by side. In so low a symmetry the axes are the conductivity's principal ones, which are found anew at each doping and temperature.", "While one sign of carrier conducts, the coefficient depends on how the relaxation time changes with energy, and not on its length. The second set of values has scattering in proportion to the density of states, which in doped crystals missed measurements by more, nearly always falling short, and sometimes had the wrong sign.", "Doping only moves the Fermi level in the static crystal's bands, which is crude at 10²¹ per cm³. Phonon drag and polarons are left out, and whether the crystal can be so doped or so heated isn't calculated.", "The remaining notes are on the crystal's structure and ground state.", "The gap in r²SCAN is typically 20 to 30% too narrow, by our tests."], "caution": "Some of these results are doubtful; see the notes after them.", "values": {"net_doping_per_cm3": [1e+18, 1e+19, 1e+20, 1e+21], "seebeck_coefficient_microvolt_per_K": {"300 K": [743, 544, 345, 133], "600 K": [762, 564, 364, 158], "900 K": [804, 606, 408, 212]}, "seebeck_coefficient_with_scattering_by_density_of_states_microvolt_per_K": {"300 K": [748, 550, 350, 143], "600 K": [785, 587, 388, 188], "900 K": [835, 637, 439, 246]}, "seebeck_coefficient_by_axis_microvolt_per_K": {"best conducting": {"300 K": [739, 541, 341, 130], "600 K": [755, 556, 357, 149], "900 K": [788, 589, 391, 192]}, "second": {"300 K": [757, 559, 359, 145], "600 K": [782, 584, 385, 183], "900 K": [842, 644, 446, 254]}, "third": {"300 K": [735, 536, 336, 123], "600 K": [749, 551, 351, 141], "900 K": [775, 577, 378, 175]}}, "conductivity_over_relaxation_time_1e18_per_ohm_m_s": {"300 K": [0.00063, 0.0063, 0.062, 0.53], "600 K": [0.00036, 0.0036, 0.035, 0.3], "900 K": [0.00027, 0.0027, 0.027, 0.24]}, "conductivity_over_relaxation_time_by_axis_1e18_per_ohm_m_s": {"best conducting": {"300 K": [0.00092, 0.0092, 0.09, 0.76], "600 K": [0.0005, 0.005, 0.049, 0.42], "900 K": [0.00036, 0.0036, 0.036, 0.32]}, "second": {"300 K": [0.00052, 0.0052, 0.052, 0.46], "600 K": [0.00033, 0.0033, 0.032, 0.29], "900 K": [0.00029, 0.0029, 0.029, 0.27]}, "third": {"300 K": [0.00046, 0.0046, 0.045, 0.37], "600 K": [0.00024, 0.0024, 0.024, 0.2], "900 K": [0.00017, 0.0017, 0.016, 0.14]}}, "fermi_level_below_the_valence_band_top_eV": {"300 K": [-0.2, -0.14, -0.08, -0.01], "600 K": [-0.42, -0.3, -0.18, -0.05], "900 K": [-0.64, -0.47, -0.29, -0.09]}, "conductivity_mass_in_electron_masses": {"300 K": [44, 45, 45, 53], "600 K": [79, 79, 80, 93], "900 K": [100, 100, 100, 120]}, "seebeck_mass_in_electron_masses": {"300 K": [6.9, 6.9, 6.8, 5.1], "600 K": [4.0, 4.0, 3.9, 3.3], "900 K": [3.7, 3.7, 3.7, 3.6]}, "highest_power_factor_over_relaxation_time_1e10_W_per_m_K2_s": {"300 K": 1.2, "600 K": 0.82, "900 K": 1.1}, "doping_at_that_power_factor_per_cm3": {"300 K": 5e+20, "600 K": 6e+20, "900 K": 1e+21}, "seebeck_coefficient_at_that_power_factor_microvolt_per_K": {"300 K": 204, "600 K": 204, "900 K": 212}, "gap_of_these_bands_eV": 5.31}, "structure": {"cell": {"a": 15.23, "b": 7.046, "c": 7.018, "beta": 96.65}, "sites": [["Na", "4e", 0.25, 0.25, 0], ["Na", "4h", 0, 0.2349, 0.5], ["Na", "4i", 0.3874, 0, 0.7866], ["Al", "4f", 0.25, 0.25, 0.5], ["H", "4i", 0.0612, 0, 0.8971], ["H", "4i", 0.1916, 0, 0.6789], ["P", "4i", 0.1201, 0, 0.207], ["P", "4i", 0.3782, 0, 0.2752], ["O", "4i", 0.0264, 0, 0.2604], ["O", "4i", 0.1197, 0, 0.9791], ["O", "4i", 0.2414, 0, 0.6059], ["O", "4i", 0.3338, 0, 0.0697], ["O", "4i", 0.4781, 0, 0.2876], ["O", "8j", 0.1511, 0.321, 0.6163], ["O", "8j", 0.1715, 0.1799, 0.2733]], "relaxed_in": "r²SCAN", "starting_structure": "a calculated one from the Materials Project"}, "ground_state": {"method": "r²SCAN", "program": "dft", "energy_above_hull_meV_per_atom": 0, "magnetic_order": "none"}, "notes_on_the_results": {"notes": ["The holes are so heavy that they may hop rather than move in bands, which the calculation assumes.", "The bands have a gap of 5.31 eV, against a gap of 5.31 eV without spin–orbit coupling.", "Within 0.3 eV of their top, the valence bands have maxima at Γ (one valley), at the zone-boundary point k = (1, 0, −0.5) (one valley, 0.21 eV lower), at the zone-boundary point k = (1, 0, 0) (one valley, 0.30 eV lower) and at the zone-boundary point k = (0, 0, 0.5) (one valley, 0.30 eV lower). Here k is in the reciprocal axes of the conventional cell. Valleys with a barrier of under 15 meV between them count as one.", "The highest power factor is sought among the dopings of 10¹⁷ to 10²¹ per cm³ that give the coefficient the carriers' own sign, and leave the Fermi level within 0.5 eV of the gap. At 900 K it is still rising at one of those limits."]}, "run_times": {"this_property": ["r²SCAN+SOC single point with band energies, 3 runs (34 atoms, 36 k-points): from 24 s (bands at 14 k-points) to 82 s (bands at 74 k-points) on 16 vCPUs, summing to 2.4 min.", "BoltzTraP2, band interpolation and Boltzmann transport (34 atoms, 10 bands, 93 irreducible k-points): 5 s on 4 vCPUs (Intel Xeon).", "BoltzTraP2, band interpolation and search for valleys (34 atoms, 10 bands, 93 irreducible k-points): 2 s on 4 vCPUs (Intel Xeon).", "Together these used 38 vCPU-minutes."]}}